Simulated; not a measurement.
{"formula": "SrPb2GeTe4", "space_group": "P2/m", "property": "relaxed structure and formation energy", "method": {"name": "r²SCAN+rVV10", "program": "dft"}, "notes": ["A learned potential took the relaxation's first steps, and DFT finished it. No distortion of lower symmetry was looked for, except any that an order of spins or orbitals brings, so the crystal may be unstable against one.", "The values with spin–orbit coupling rest on a further run, with no atom moved. All the others leave it out. In our tests on four compounds of Pb, formation energies lay 0.12 eV per atom below measured enthalpies on average without the coupling, and 0.03 below with it.", "The hull is built from a list of measured and predicted phases of these elements, in the same method. Most of those were relaxed by a learned potential and then loosely by DFT, which in a few left the potential's cell as it was.", "Without spin–orbit coupling, which lowers free atoms of Tl, Pb, Bi and Po, the cohesive energy is too high.", "A label such as Pb1 counts that element's sites, in the structure's order.", "Our list of phases has no other structure of this formula, so none was compared.", "Its two gaps alone don't show whether spin–orbit coupling has inverted the bands.", "Without spin–orbit coupling, the gap in r²SCAN+rVV10 of a compound of Pb, Bi or Po can be far wider than the real one, as it is in PbTe and Bi₂Te₃.", "With spin–orbit coupling a gap in r²SCAN+rVV10 is usually too narrow, unless the bands are inverted, so it needn't be nearer the real one than the gap without."], "structure": {"cell": {"a": 7.857, "b": 4.526, "c": 7.897, "beta": 109.34}, "sites": [["Sr", "1a", 0, 0, 0], ["Pb", "1e", 0.5, 0.5, 0], ["Pb", "1g", 0.5, 0, 0.5], ["Ge", "1f", 0, 0.5, 0.5], ["Te", "2m", 0.2348, 0, 0.7308], ["Te", "2n", 0.2442, 0.5, 0.2625]], "relaxed_in": "r²SCAN+rVV10", "before_relaxation": {"source": "a calculated one from the Alexandria database", "space_group": "P2/m", "cell": {"a": 7.936, "b": 4.57, "c": 7.974, "beta": 109.32}, "sites": [["Sr", "1a", 0, 0, 0], ["Pb", "1e", 0.5, 0.5, 0], ["Pb", "1g", 0.5, 0, 0.5], ["Ge", "1f", 0, 0.5, 0.5], ["Te", "2m", 0.2337, 0, 0.73], ["Te", "2n", 0.2434, 0.5, 0.2625]]}}, "values": {"formation_energy_eV_per_atom": -0.699, "energy_above_hull_meV_per_atom": 73, "cohesive_energy_eV_per_atom": 3.48, "band_gap_eV": 0.83, "gap_is_direct": false, "least_direct_gap_eV": 1.04, "density_g_per_cm3": 6.8, "volume_Å3_per_atom": 33.12, "magnetic_order": "none", "formation_energy_with_spin_orbit_eV_per_atom": -0.649, "band_gap_with_spin_orbit_eV": 0.18, "least_direct_gap_with_spin_orbit_eV": 0.42, "dimensions_of_bonding": 3, "is_polar": false, "nearest_neighbours_Å": {"Ge–Te": 3.1, "Pb–Te": 3.19, "Sr–Te": 3.23}, "neighbours": {"Sr": "6 Te (4 at 3.23 and 2 at 3.24 Å) [SrTe₆ octahedron, angles 86 to 94°]", "Pb1": "6 Te (4 at 3.32 and 2 at 3.33 Å) [PbTe₆ octahedron, angles 86 to 94°]", "Pb2": "6 Te at 3.19 Å [PbTe₆ octahedron, angles 86 to 94°]", "Ge": "6 Te at 3.10 Å [GeTe₆ octahedron, angles 86 to 94°]", "Te1": "2 Ge at 3.10 Å, 3 Pb (1 at 3.19 and 2 at 3.32 Å) and 1 Sr at 3.24 Å", "Te2": "1 Ge at 3.10 Å, 3 Pb (2 at 3.19 and 1 at 3.33 Å) and 2 Sr at 3.23 Å"}, "lowest_mixture_of_other_formulas": [{"formula": "PbTe", "space_group": "Fm-3m", "share_of_atoms": 0.5, "formation_energy_eV_per_atom": -0.489, "structure_is_from": "the Materials Project"}, {"formula": "GeTe", "space_group": "R-3m", "share_of_atoms": 0.25, "formation_energy_eV_per_atom": -0.069, "structure_is_from": "Alexandria"}, {"formula": "SrTe", "space_group": "Fm-3m", "share_of_atoms": 0.25, "formation_energy_eV_per_atom": -2.04, "structure_is_from": "the Materials Project"}], "energy_above_that_mixture_meV_per_atom": 73}, "notes_on_the_results": {"notes": ["Through its 6 Te, Sr shares edges with 2 Sr, 6 Pb and 4 Ge, and corners with 6 Pb. Through its 6 Te, Pb1 shares edges with 4 Sr, 6 Pb and 2 Ge, and corners with 6 Ge. Through its 6 Te, Pb2 shares edges with 2 Sr, 6 Pb and 4 Ge, and corners with 6 Sr. Through its 6 Te, Ge shares edges with 4 Sr, 6 Pb and 2 Ge, and corners with 6 Pb.", "The formation energy is relative to fcc Sr (ferromagnetic in r²SCAN+rVV10, unlike the real metal; the moments lower that metal by about 8 meV per Sr atom), fcc Pb, diamond Ge and trigonal Te.", "No moments survive from a start with parallel spins.", "The band gap is indirect, from the zone-boundary point k = (0.5, 0, 0) to the zone-boundary point k = (0.5, 0.5, −0.5). The least direct gap lies at the zone-boundary point k = (0.5, 0.5, −0.5). Here k is in the reciprocal axes of the conventional cell."], "on_the_method": {"known_error": "On compounds with a large volume per atom in our tests, it missed measured formation enthalpies by 0.06 eV per atom and volumes by 1.7% on average. Its competing phases and elements may have used any of our builds. Put on one zero, their energies agreed within 0.13 meV per atom in nine of ten, but about one magnetic run in fifty ended in another state."}}, "run_times": {"relaxation_and_ground_state": ["The learned potential PET-MAD, first guess at the structure, which DFT may not use (8 atoms): 11 s on 4 vCPUs (Intel Xeon).", "r²SCAN+rVV10 single point, 2 runs (8 atoms): 4 s (48 k-points) and 5 s (32 k-points, spin-polarised) on 4 vCPUs (AMD EPYC).", "r²SCAN+rVV10 relaxation (8 atoms, 32 k-points, 6 steps): 7 s on 4 vCPUs (AMD EPYC).", "r²SCAN+rVV10 relaxation (8 atoms, 128 k-points, 5 steps): 11 s on 16 vCPUs (Intel Xeon).", "r²SCAN+rVV10 single point with band energies, 2 runs (8 atoms, 96 k-points): 11 s (bands at 162 k-points) and 30 s (bands at 62 k-points) on 16 vCPUs (Intel Xeon).", "r²SCAN+rVV10+SOC single point with band energies, 2 runs (8 atoms, 48 k-points): 10 s (with a search for the band edges over many further k-points) and 14 s (bands at 11 k-points) on 16 vCPUs.", "Together these used 22 vCPU-minutes."]}}